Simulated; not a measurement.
{"formula": "MnAlCrO4", "space_group": "Imma", "property": "surface energy and band edges", "of": {"face": "(0 0 1)", "terminations": ["half a plane of Mn, with 2 O at 0.90 Å and 2 Cr at 1.08 Å beneath it as cut", "half a plane of Mn, with 2 O at 0.91 Å and 2 Al at 1.00 Å beneath it as cut"]}, "method": {"name": "r²SCAN+U (U = 1.7 eV on Mn and 1 eV on Cr) on a slab, with HSE06 for the band edges that are marked so", "program": "dft", "known_error": "Magnets with a gap are untested, and on ten faces of other crystals ionisation energies were on average 0.8 eV too low in r²SCAN and 0.4 eV off in HSE06, and up to 1.7 and 1.1 too low. No slab in those tests had a U."}, "notes": ["The slab was started in the crystal's magnetic order, and no other was tried at the face.", "The band edges are the crystal's own, and leave out the face's states in the gap, which either side may hold.", "The moments are sizes, for each element's outermost atoms, however deep those lie. Each is within a sphere whose radius is about 0.4 of its atom's shortest bond, so a change in that bond at the face changes the value by that alone.", "The cut leaves half of one plane on each side, and a face that ends in a whole plane can have very different values.", "The slab's two sides differ, so its energy and stress are their means, and any pair of numbers is in the order of the terminations.", "With a U, the d or f electrons at a face may have several states, and no other was sought.", "The slab is bare and stoichiometric. A learned potential (PET-OMat) chose its cut and starting positions, from which r²SCAN+U relaxed it, with its middle held. A reconstruction may have been missed.", "The remaining notes are on the crystal's structure and ground state.", "A non-collinear magnetic order, of which none was calculated, may be lower.", "In our tests on oxides, the gap in r²SCAN with a U missed measured ones by 0.5 eV on average, and was about as often too wide as too narrow.", "r²SCAN+U can choose the wrong magnetic order, or give one to a crystal that really has none."], "caution": "Some of these results are doubtful; see the notes after them.", "structure": {"cell": {"a": 5.796, "b": 5.972, "c": 8.33}, "sites": [["Mn", "4e", 0, 0.25, 0.6295], ["Al", "4c", 0.25, 0.25, 0.25], ["Cr", "4a", 0, 0, 0], ["O", "8h", 0, 0.0374, 0.2394], ["O", "8i", 0.2263, 0.25, 0.0211]], "relaxed_in": "r²SCAN+U (U = 1.7 eV on Mn and 1 eV on Cr)", "starting_structure": "a guess, made by putting other elements into another crystal's structure, and relaxing or resizing it with learned potentials", "slab": {"atoms": 140, "thickness_A": 20.8, "surface_cell": {"a": 5.8, "b": 11.94, "gamma": 90.0}}}, "values": {"mean_surface_energy_J_per_m2": 1.5, "ionisation_energy_eV": [4.62, 5.33], "electron_affinity_eV": [1.94, 2.65], "ionisation_energy_hse06_eV": [5.12, 5.89], "electron_affinity_hse06_eV": [1.34, 2.11], "filled_surface_states_above_valence_top_eV": 0.88, "empty_surface_states_below_conduction_bottom_eV": 0.7, "mean_tensile_surface_stress_averaged_over_directions_N_per_m": 0.6, "outer_atoms_move_out_from_slab_middle_A": [{"Mn": -1.13}, {"Mn": -0.46}], "moment_within_spheres_of_topmost_atoms_μB": [{"Mn": 4.15, "Cr": 2.34}, {"Mn": 4.09, "Cr": 2.42}], "their_moment_within_spheres_in_the_crystal_μB": [{"Mn": 4.02, "Cr": 2.43}, {"Mn": 4.02, "Cr": 2.43}]}, "ground_state": {"method": "r²SCAN+U", "program": "dft", "energy_above_hull_meV_per_atom": 0, "magnetic_order": "ferrimagnetic", "kind_of_order_is_decided_in_this_method": false}, "notes_on_the_results": {"notes": ["Relaxing forms new Mn–O bonds of 2.06 Å in place of severed ones.", "It moves Mn atoms by up to 1.9 Å, so the values are of a face that has rearranged, and may no longer end as it was cut.", "The cut breaks 5.8 Al–O (1.91 Å), 5.8 Cr–O (2.01 Å) and 5.8 Mn–O (2.02 to 2.03 Å) bonds per nm², for the two new faces together.", "The remaining notes are on the crystal's structure and ground state.", "The magnetic order is undecided, since the lowest states are too close to rank with confidence.", "The gap depends on the order: in r²SCAN+U and on the same k-points, another state, with opposed spins and no net moment, has a gap that is 0.34 eV wider."]}, "run_times": {"this_property": ["The learned potential PET-OMat, first guess at the structure, which DFT may not use (14 atoms): 9 s on 4 vCPUs (Intel Xeon).", "The learned potential PET-OMat, screening and relaxations of candidate slabs, 4 runs (at most 96 atoms): from 74 s (1 face) to 6.5 min (12 faces) on 16 vCPUs, summing to 13 min.", "r²SCAN+U single point, 19 runs (spin-polarised): from 8 s (28 atoms, 48 k-points) to 20 min (140 atoms, 50 k-points, cell with vacuum) on 16 vCPUs, summing to 86 min.", "r²SCAN+U single point, 2 runs (14 atoms, spin-polarised): 18 s (108 k-points) and 28 s (80 k-points) on 4 vCPUs (Intel Xeon).", "r²SCAN+U relaxation in a fixed cell, 4 runs (spin-polarised, cell with vacuum): from 96 s (84 atoms, 4 k-points, 6 steps) to 3.5 min (140 atoms, 6 k-points, 5 steps) on 16 vCPUs, summing to 9.1 min.", "r²SCAN+U single point with band energies, 2 runs (140 atoms, spin-polarised, cell with vacuum): 4.3 min (9 k-points, bands at 16 k-points) and 7.2 min (8 k-points, bands at 18 k-points) on 16 vCPUs (AMD EPYC).", "r²SCAN+U single point with band energies (14 atoms, 48 k-points, bands at 1 k-point, spin-polarised): 15 s on 4 vCPUs (Intel Xeon).", "HSE06 single point with band energies (14 atoms, 48 k-points, bands at 1 k-point, spin-polarised): 13 s on 16 vCPUs (AMD EPYC).", "HSE06 single point, 2 runs (84 atoms, spin-polarised, cell with vacuum): 3.5 min (4 k-points) and 7.5 min (6 k-points) on 16 vCPUs (AMD EPYC).", "Together these used 35 vCPU-hours.", "These runs were for 5 cuts of its faces together."]}}